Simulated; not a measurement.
{"formula": "RbAt", "space_group": "Fm-3m", "property": "refractive index and optical absorption", "method": {"name": "r²SCAN with spin–orbit coupling, by independent particles, with the shift that would give HSE06's gap without the coupling, and without excitons, local fields or phonons", "program": "dft", "known_error": "In our tests it missed 15 measured gaps of compounds of Tl, Pb or Bi by 0.4 eV on average, mostly too low, and eight refractive indices were 4% too high."}, "notes": ["Each transition is smeared by 0.1 eV, which limits how well an onset is placed.", "The onsets rest on HSE06's gap, which is too narrow in such halides, and leave out excitons, which lower a real edge and so take back part of that error. In our tests on five, that gap lay from 1.5 eV under the measured edge of absorption to 0.3 above it.", "The remaining notes are on the crystal's structure and ground state.", "Nearly all the compounds of At from which the hull is built are copies of like elements' compounds, so a missing competing phase is likelier than usual.", "Spin–orbit coupling, left out unless a result names it, is strong in At. In our r²SCAN tests it raised four astatides' formation energies by 0.2 eV per At atom, lowered KAtF₄'s by as much, and narrowed the astatides' gaps by up to 0.9 eV.", "The gap in r²SCAN+rVV10 is typically 20 to 30% too narrow, by our tests.", "With spin–orbit coupling a gap in r²SCAN+rVV10 is usually too narrow, so it needn't be nearer the real one than the gap without."], "values": {"refractive_index_at_long_wavelengths": 1.81, "electronic_permittivity": 3.28, "refractive_index_at_589_nm": 1.88, "abbe_number": 14, "onset_of_direct_absorption_at_1_per_μm_eV": 3.13, "onset_above_band_gap_eV": 0.02, "onset_of_direct_absorption_at_10_per_μm_eV": 4.41, "direct_absorption_at_589_nm_per_μm": 0, "efficiency_of_an_ideal_solar_cell_0.5_μm_thick_by_direct_absorption_percent": 3.1}, "structure": {"cell": {"a": 7.469}, "sites": [["Rb", "4a", 0, 0, 0], ["At", "4b", 0.5, 0.5, 0.5]], "relaxed_in": "r²SCAN+rVV10", "starting_structure": "a guess, made by putting other elements into another crystal's structure, with its cell estimated from like compounds, by learned potentials and a fit to DFT's volumes"}, "ground_state": {"method": "r²SCAN+rVV10", "program": "dft", "energy_above_hull_meV_per_atom": 0, "magnetic_order": "none"}, "notes_on_the_results": {"notes": ["Every transition is moved up by 0.32 eV, which without the coupling would make the least direct gap 3.95 eV, as in HSE06. The coupling narrows r²SCAN's least direct gap by 0.84 eV, to 2.80 eV, which the shift makes 3.12 eV. It narrows r²SCAN's band gap by 0.84 eV, and the same change turns the 3.95 eV in HSE06 into 3.12 eV.", "Up to 10 eV, the mean ε₂, smoothed by 0.1 eV, has peaks of 4.8 at 5.7 eV and 3.8 at 7.6 eV.", "Sunlight (AM1.5G) offers 1.3 mA/cm² above the band gap of 3.12 eV, of which a film 500 nm thick on a mirror, with no reflection at its front, absorbs 1.2. With only the radiative loss of a perfect absorber with that gap, a film's efficiency would be 3.1%.", "Without the coupling, by the same functional and shift, absorption would reach 1 per μm at 3.95 eV, which is at its band gap of 3.95 eV; the index at 589 nm would be 1.83; the Abbe number would be 20.3; a film's efficiency would be 0.0%."]}, "run_times": {"this_property": ["r²SCAN single point, 2 runs (2 atoms): 3 s (5×5×5 k-mesh) and 3 s (7×7×7 k-mesh) on 4 vCPUs (Intel Xeon).", "r²SCAN single point with band energies, 2 runs (2 atoms, 5×5×5 k-mesh): 2 s (bands at 29 k-points) and 2 s (bands at 2 k-points) on 4 vCPUs (Intel Xeon).", "HSE06 single point (2 atoms, 4×4×4 k-mesh): 5 s on 16 vCPUs (Intel Xeon).", "r²SCAN+SOC single point with band energies (2 atoms, 5×5×5 k-mesh, with a search for the band edges over many further k-points): 26 s on 4 vCPUs (Intel Xeon).", "r²SCAN+SOC single point with independent-particle optics (2 atoms, 6×6×6 k-mesh, 36×36×36 k-mesh for the optics, 36 empty bands): 5.5 min on 16 vCPUs (Intel Xeon).", "r²SCAN single point with independent-particle optics (2 atoms, 6×6×6 k-mesh, 36×36×36 k-mesh for the optics, 18 empty bands): 44 s on 16 vCPUs (Intel Xeon).", "r²SCAN single point with independent-particle optics (2 atoms, 6×6×6 k-mesh, 18 empty bands, k·p interpolation between the k-points): 7 s on 4 vCPUs (Intel Xeon).", "Together these used 1.7 vCPU-hours."]}}